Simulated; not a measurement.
{"formula": "ScFe5", "space_group": "F-43m", "property": "magnetic moments under pressure", "method": {"name": "r²SCAN, from cells of slightly less and more volume with the shape and atoms relaxed, at 0 K", "program": "dft", "known_error": "In our tests of r²SCAN on three strongly magnetic metals, the net moment's fall with pressure was within 12% of the measured one in two of them, but three times too small in YFe₂, and in 29 crystals whose d ln m/d ln V was 1 or more, another meta-GGA found no magnetic order in half, and typically differed by a factor of two in the rest."}, "notes": ["The remaining notes are on the crystal's structure and ground state.", "r²SCAN puts the magnetic metals Cr, Fe and Co too low in energy beside many of their compounds, so one that has been made can seem unstable, most of all where that element is among its competing phases.", "r²SCAN can give a metal moments that are too large, or that the real one lacks, and can choose the wrong order."], "caution": "The crystal's structure or ground state is in some doubt; see the notes after the results.", "values": {"log_moment_slope_with_log_volume": 1.0, "hydrostatic_bulk_modulus_GPa": 127}, "structure": {"cell": {"a": 6.834}, "sites": [["Sc", "4a", 0, 0, 0], ["Fe", "4c", 0.25, 0.25, 0.25], ["Fe", "16e", 0.6248, 0.6248, 0.6248]], "relaxed_in": "r²SCAN", "starting_structure": "a calculated one from the Alexandria database"}, "ground_state": {"method": "r²SCAN", "program": "dft", "energy_above_hull_meV_per_atom": 42, "magnetic_order": "ferrimagnetic"}, "notes_on_the_results": {"notes": ["With 2% less and more volume (steps of 0.02 in ln V), and the shape and atoms relaxed, in the same magnetic order, the pressure changes by +2.80 and −2.26 GPa, which is a bulk modulus of 127 GPa.", "The integral of the spin density's size, which is 2.50 μB per atom, changes by −1.89% when squeezed and by +2.12% when stretched, so d ln m/d ln V is 1.00. The net moment changes by −0.127 and +0.204 μB per formula unit.", "The remaining notes are on the crystal's structure and ground state.", "Learned potentials relaxed some other structures of this formula and put them higher, and DFT didn't calculate them, so one may still be lower."]}, "run_times": {"this_property": ["r²SCAN relaxation in a fixed cell, 3 runs (6 atoms, 10×10×10 k-mesh, spin-polarised): from 8 s (1 step) to 10 s (3 steps) on 16 vCPUs (AMD EPYC), summing to 27 s."]}}